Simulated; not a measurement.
{"material": "amorphous Zn₅₆Ga₂₉Zr₁₅ oxide", "family": "amorphous oxide semiconductors", "design": {"base": "Zn", "second": "Zr", "second_percent": 15, "third": "Ga", "third_percent": 29, "fourth": null, "fourth_percent": 0}, "nominal_atomic_percent": {"Ga": 12.64, "O": 56.43, "Zn": 24.4, "Zr": 6.54}, "method": "One cell of this glass, which learned potentials quenched from the melt and DFT then relaxed. One cell's values scatter about the glass's. Springs kept the hot anions from pairing. So fast a quench leaves more disorder than a real glass has, and the composition may really crystallise or unmix. VASP then calculated the cells in r²SCAN+rVV10 at one k-point, without spin. A cell counts as relaxed if no force is over 0.15 eV/Å. A learned potential proposes how the ions follow a strain or a field, and directions in which it slides are pinned. That can leave one cell's modulus a fifth too high. The moduli are Voigt's averages, an upper bound. Neighbours are counted within 1.32 times the cation's usual distance to its three nearest anions, and their means are over the cations. The mean bond length averages each kind of bond's median. The formation energy is from the elements' crystals and molecules, whose runs had their own cutoff and k-meshes, with no correction. The electrons' responses are plain r²SCAN's. The spectrum is of independent electrons on a finer mesh, with the empty bands raised by HSE06's shift. Tauc's line is fitted where α is 30,000 to 200,000 per cm, and no gap is given where it ends well below the cells' lowest transitions. The index is at 633 nm, from ε∞ in a finite field, with that spectrum's dispersion.", "check_against_measurements": {"summary": "Against measurements on dense films and bulk glasses of oxides and oxynitrides, this method's mean error, and its root-mean-square error in a change, were: density 1% low and 5% (45 cases); Young's modulus 18% low and 21% (29 cases); index 1% high and 3% (34 cases); dielectric constant κ 3% low and 37% (76 cases); Tauc gap 13% low and 23% (31 cases, and 1 with no value). Over amorphous materials of all sorts, they were 1% high and 2% for 50 bond lengths, and 1% high and 13% for 53 coordination numbers. No formation energy or thermal conductivity was compared.", "properties": {"density": {"bar": "met", "least_change_taken_as_resolved": "12%"}, "Young's modulus": {"bar": "missed, with an error in a change of 21% (23% among films), against a bar of 11% and 64% for predicting no change", "least_change_taken_as_resolved": "26%"}, "refractive index": {"bar": "missed, with an error in a change of 4.1% among films, against a bar of 3.5% and 19% for predicting no change", "least_change_taken_as_resolved": "7%"}, "dielectric constant κ": {"bar": "missed, with an error in a change of 37% (45% among films), against a bar of 15% and 90% for predicting no change", "least_change_taken_as_resolved": "57%"}, "mean bond length": {"bar": "missed, with an error in a change of 2.7% among films, against a bar of 2% and 22% for predicting no change", "least_change_taken_as_resolved": "4%"}, "mean coordination number": {"bar": "missed, with an error in a change of 13% (15% among films), against a bar of 10% and 69% for predicting no change", "least_change_taken_as_resolved": "17%"}}}, "atoms_in_the_cell": {"Ga": 12, "O": 56, "Zn": 24, "Zr": 7}, "density_g_per_cm3": 5.362, "youngs_modulus_gpa": 99.966, "mean_coordination": 4.605, "mean_bond_length_angstrom": 1.987, "formation_energy_ev_per_atom": -2.126, "bulk_modulus_gpa": 92.049, "shear_modulus_gpa": 37.894, "failures": [], "structure_from_the_learned_potential": {"cubic_cell_side_angstrom": 10.724, "positions_angstrom": {"Ga": [[10.445, 7.29, 10.257], [5.94, 2.696, 10.02], [6.459, 3.475, 7.036], [0.902, 10.397, 3.841], [7.921, 4.486, 0.982], [0.703, 9.701, 8.568], [9.283, 9.572, 5.025], [4.079, 1.531, 7.769], [2.691, 3.332, 10.071], [4.902, 6.514, 7.551], [6.446, 7.93, 9.571], [1.622, 5.599, 4.736]], "O": [[1.687, 4.742, 10.694], [2.668, 7.135, 4.837], [0.804, 5.843, 3.057], [8.987, 8.402, 3.609], [2.105, 8.838, 7.793], [9.843, 0.473, 4.392], [0.354, 9.006, 5.181], [10.256, 8.212, 8.651], [4.752, 9.545, 3.868], [2.766, 2.852, 8.313], [1.909, 2.002, 0.359], [9.52, 8.259, 0.794], [4.428, 3.596, 10.614], [8.23, 3.935, 7.439], [2.119, 0.783, 4.626], [0.963, 10.325, 10.259], [5.127, 4.704, 7.38], [3.08, 3.771, 2.642], [7.272, 3.966, 10.083], [8.021, 9.203, 6.319], [7.772, 1.381, 6.522], [2.405, 4.069, 5.352], [7.009, 6.809, 8.163], [6.375, 7.048, 3.207], [8.072, 5.875, 5.368], [7.164, 9.616, 9.188], [8.488, 5.751, 2.286], [1.18, 8.946, 2.614], [3.815, 10.043, 1.3], [9.536, 5.714, 10.04], [4.906, 5.293, 4.262], [10.536, 3.112, 6.261], [1.538, 7.511, 10.719], [6.762, 6.913, 0.332], [0.293, 6.144, 5.887], [5.828, 2.172, 8.257], [6.037, 1.326, 0.534], [10.141, 0.117, 7.817], [4.655, 7.786, 9.021], [9.152, 0.628, 0.75], [3.689, 6.84, 2.062], [8.405, 3.417, 3.702], [4.043, 2.092, 6.003], [6.256, 3.382, 5.173], [9.462, 3.421, 1.232], [10.213, 2.66, 9.24], [4.749, 1.786, 3.203], [3.671, 0.332, 9.069], [0.282, 2.931, 3.405], [6.794, 9.434, 1.462], [0.487, 0.681, 2.227], [5.35, 7.508, 6.041], [4.802, 10.48, 6.772], [7.425, 0.827, 3.106], [2.988, 6.224, 7.629], [6.239, 4.412, 1.929]], "Zn": [[3.075, 4.357, 7.231], [0.106, 7.625, 3.583], [1.725, 2.35, 2.26], [4.76, 3.106, 1.72], [10.58, 4.143, 10.419], [2.682, 8.453, 1.462], [2.503, 7.081, 9.2], [8.784, 9.337, 8.171], [5.353, 6.159, 1.423], [6.65, 10.605, 6.882], [3.911, 0.199, 5.068], [1.131, 2.401, 5.095], [3.963, 9.408, 8.149], [0.028, 1.338, 10.498], [10.672, 9.773, 1.179], [2.301, 5.433, 1.707], [1.398, 7.748, 6.363], [2.817, 0.289, 0.016], [7.324, 7.374, 6.249], [7.476, 0.005, 0.078], [7.411, 1.883, 4.673], [10.035, 4.539, 2.895], [9.581, 4.882, 6.118], [8.04, 5.312, 8.855]], "Zr": [[7.015, 5.03, 3.902], [9.322, 1.645, 2.609], [5.475, 0.034, 2.293], [4.198, 3.382, 4.477], [7.907, 7.838, 1.996], [4.543, 7.456, 4.175], [9.484, 2.072, 7.497]]}}, "structure_relaxed_by_dft": {"cubic_cell_side_angstrom": 10.686, "positions_angstrom": {"Ga": [[10.401, 7.23, 10.272], [5.919, 2.722, 9.969], [6.467, 3.381, 6.987], [0.89, 10.367, 3.865], [7.96, 4.609, 0.882], [0.709, 9.638, 8.541], [9.224, 9.613, 5.062], [4.039, 1.484, 7.737], [2.679, 3.328, 10.011], [4.899, 6.458, 7.537], [6.423, 7.914, 9.57], [1.629, 5.57, 4.658]], "O": [[1.68, 4.767, 10.585], [2.653, 7.118, 4.815], [0.806, 5.844, 2.989], [8.921, 8.445, 3.628], [2.107, 8.757, 7.781], [9.798, 0.566, 4.455], [0.329, 9.008, 5.211], [10.239, 8.111, 8.632], [4.77, 9.509, 3.861], [2.726, 2.81, 8.263], [1.886, 2.01, 0.354], [9.465, 8.247, 0.793], [4.409, 3.637, 10.555], [8.231, 3.921, 7.37], [2.139, 0.782, 4.617], [0.937, 10.271, 10.238], [5.145, 4.643, 7.358], [3.099, 3.77, 2.597], [7.261, 3.962, 9.996], [7.958, 9.198, 6.336], [7.696, 1.416, 6.549], [2.415, 4.062, 5.316], [6.998, 6.829, 8.125], [6.34, 7.024, 3.174], [8.036, 5.886, 5.313], [7.112, 9.627, 9.107], [8.493, 5.776, 2.301], [1.143, 8.9, 2.644], [3.772, 10.004, 1.319], [9.416, 5.663, 10.105], [4.897, 5.275, 4.255], [10.555, 3.136, 6.248], [1.532, 7.466, 0.034], [6.782, 6.843, 0.331], [0.26, 6.155, 5.76], [5.794, 2.108, 8.237], [5.979, 1.35, 0.536], [10.093, 0.071, 7.774], [4.627, 7.721, 9.036], [9.116, 0.643, 0.743], [3.682, 6.822, 2.057], [8.398, 3.392, 3.705], [4.035, 2.094, 5.98], [6.241, 3.346, 5.115], [9.431, 3.424, 1.221], [10.165, 2.636, 9.178], [4.73, 1.765, 3.175], [3.602, 0.288, 9.041], [0.31, 2.949, 3.397], [6.735, 9.387, 1.368], [0.473, 0.689, 2.25], [5.307, 7.484, 6.034], [4.786, 10.437, 6.775], [7.415, 0.797, 3.073], [2.977, 6.167, 7.616], [6.262, 4.412, 1.892]], "Zn": [[3.083, 4.312, 7.185], [0.06, 7.589, 3.644], [1.741, 2.351, 2.257], [4.792, 3.087, 1.688], [10.554, 4.101, 10.362], [2.645, 8.417, 1.493], [2.515, 7.014, 9.209], [8.767, 9.21, 8.152], [5.33, 6.124, 1.405], [6.63, 10.584, 7.109], [3.936, 0.195, 5.059], [1.155, 2.397, 5.078], [3.954, 9.329, 8.12], [0.016, 1.324, 10.442], [10.624, 9.745, 1.207], [2.295, 5.423, 1.664], [1.405, 7.703, 6.34], [2.784, 0.285, 0.036], [7.282, 7.378, 6.187], [7.441, 0.051, 0.064], [7.386, 1.816, 4.664], [10.005, 4.539, 2.879], [9.538, 4.861, 6.052], [8.003, 5.299, 8.755]], "Zr": [[7.002, 4.99, 3.868], [9.287, 1.682, 2.595], [5.448, 0.021, 2.278], [4.19, 3.365, 4.438], [7.873, 7.837, 2.02], [4.53, 7.426, 4.159], [9.49, 2.043, 7.423]]}}, "run_times": ["melt and quench on the learned potential PET-MAD-S 1.6 (with VASP's single points, to correct its pressure), 6 runs (99 to 103 atoms): 2,385 to 3,878 s each on 16 vCPUs (AMD EPYC).", "r²SCAN+rVV10 relaxation in VASP, 6 runs (99 to 103 atoms): 608 to 3,167 s each on 16 vCPUs (AMD EPYC, Intel Xeon).", "r²SCAN response to a field in VASP, 4 runs (99 to 103 atoms): 1,527 to 2,486 s each on 16 vCPUs (AMD EPYC).", "r²SCAN+rVV10 force constants in VASP, 4 runs (99 to 103 atoms): 1,059 to 2,220 s each on 16 vCPUs (AMD EPYC, Intel Xeon).", "r²SCAN+rVV10 elastic constants in VASP, 6 runs (99 to 103 atoms): 1,599 to 2,908 s each on 16 vCPUs (AMD EPYC).", "HSE06 levels in VASP, 4 runs (99 to 103 atoms): 216 to 486 s each on 16 vCPUs (AMD EPYC, Intel Xeon).", "r²SCAN optical spectrum in VASP, 4 runs (99 to 103 atoms): 1,383 to 2,394 s each on 16 vCPUs (AMD EPYC)."]}